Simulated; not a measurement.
{"formula": "Sr2Ag4In3Ga", "space_group": "P-4m2", "property": "electric field gradients and quadrupole couplings", "method": {"name": "r²SCAN", "program": "dft", "known_error": "In our tests on 74 crystals, 83 quadrupole couplings of various elements lay typically 10% from the measured ones, and within 25% four times in five, though small ones can be far off."}, "notes": ["The gradients are for atoms at rest. Vzz is the tensor's principal value of largest size. A coupling is the size of eQVzz/h, for the isotope's tabulated quadrupole moment Q (Stone, IAEA, INDC(NDS)-0833, 2021). A site's number counts its element's sites in the structure's order.", "Spin–orbit coupling is left out, which can move the gradients at and beside In. In our tests it moved some heavy elements' by next to nothing, and Bi's in Bi₂Se₃ by over half."], "structure": {"cell": {"a": 4.583, "c": 11.699}, "sites": [["Sr", "2g", 0, 0.5, 0.2558], ["Ag", "1a", 0, 0, 0], ["Ag", "1b", 0.5, 0.5, 0], ["Ag", "2g", 0, 0.5, 0.6309], ["In", "1c", 0.5, 0.5, 0.5], ["In", "2g", 0, 0.5, 0.8656], ["Ga", "1d", 0, 0, 0.5]], "relaxed_in": "r²SCAN", "starting_structure": "a calculated one from the Alexandria database"}, "values": {"sites": {"Sr": {"Vzz_1e21_V_per_m2": 1.76, "asymmetry": 0.17, "isotope": "87Sr", "quadrupole_coupling_size_MHz": 13.0, "highest_NQR_line_MHz": 2.16}, "Ag1": {"Vzz_1e21_V_per_m2": -1.0, "asymmetry": 0.0}, "Ag2": {"Vzz_1e21_V_per_m2": -0.95, "asymmetry": 0.0}, "Ag3": {"Vzz_1e21_V_per_m2": -0.68, "asymmetry": 0.1}, "In1": {"Vzz_1e21_V_per_m2": -7.53, "asymmetry": 0.0, "isotope": "115In", "quadrupole_coupling_size_MHz": 141, "highest_NQR_line_MHz": 23.4}, "In2": {"Vzz_1e21_V_per_m2": -1.55, "asymmetry": 0.12, "isotope": "115In", "quadrupole_coupling_size_MHz": 28.9, "highest_NQR_line_MHz": 4.81}, "Ga": {"Vzz_1e21_V_per_m2": -3.38, "asymmetry": 0.0, "Vzz_axis": "along c", "isotope": "69Ga", "quadrupole_coupling_size_MHz": 14.0, "highest_NQR_line_MHz": 6.99}}}, "ground_state": {"method": "r²SCAN", "program": "dft", "energy_above_hull_meV_per_atom": 63, "magnetic_order": "none"}, "notes_on_the_results": {"notes": ["By Löwdin's projections, Ga's p orbital along the axis of Vzz holds 0.88 electrons, and the two across it 0.72 each on average. These counts move charge from anions to cations, so they compare only between sites with like neighbours, and to about 0.03 electron. In our tests an imbalance of under 0.2 electron followed the gradient poorly.", "At Sr, Ag1, Ag2, Ag3, In1 and In2, a coarser mesh of k-points may change the gradient by up to a quarter, or by 0.04 × 10²¹ V/m² where it is small."]}, "run_times": {"this_property": ["r²SCAN single point with electric field gradients, 2 runs (10 atoms): 17 s (768 k-points) and 29 s (1,620 k-points) on 16 vCPUs (AMD EPYC).", "r²SCAN single point (10 atoms, 384 k-points): 69 s on 4 vCPUs (AMD EPYC).", "Together these used 17 vCPU-minutes."]}}